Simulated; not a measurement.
{"formula": "SmCuAl", "space_group": "P-62m", "property": "Bader charges", "method": {"name": "r²SCAN, with Bader's analysis of the density", "program": "our DFT code", "known_error": "In our tests on ten compounds of lanthanides with 4f in the core, our DFT code's charge on the lanthanide was 0.03 to 0.08 e higher than VASP's, and no other element's differed by more."}, "notes": ["Sites are numbered by element in the order of the structure's list, and are given only where an element's atoms differ by 0.05 e or more.", "A Bader charge is not an oxidation state: in a salt it's usually smaller, and in an alloy it also counts how the atoms share the space.", "Our own script averages the atoms' charges, and gives any maximum of the density on a bond between two like atoms of a non-metal or metalloid to those atoms.", "Electrons between the atoms, as in an electride, count as an atom's unless the density has a maximum there.", "The remaining notes are on the crystal's structure and ground state.", "Sm is calculated as trivalent, with its 4f electrons held in the core, so their moment and levels are left out. Its PAW file is pslibrary's, regenerated with an added f projector that was set by agreement with VASP."], "caution": "The crystal's structure or ground state is in some doubt; see the notes after the results.", "values": {"mean_charges_e": {"Sm": 1.36, "Cu": -1.56, "Al": 0.2}, "charges_of_unlike_sites_e": {"Cu1": -2.06, "Cu2": -1.31}, "mean_basin_volumes_Å3": {"Sm": 19.4, "Cu": 22.5, "Al": 17.5}}, "structure": {"cell": {"a": 7.132, "c": 4.044}, "sites": [["Sm", "3f", 0.416, 0, 0], ["Cu", "1a", 0, 0, 0], ["Cu", "2d", "1/3", "2/3", 0.5], ["Al", "3g", 0.7706, 0, 0.5]], "relaxed_in": "r²SCAN", "starting_structure": "a calculated one from the Materials Project"}, "ground_state": {"method": "r²SCAN", "program": "our DFT code", "energy_above_hull_meV_per_atom": 0, "magnetic_order_without_4f_moments": "none"}, "notes_on_the_results": {"notes": ["The remaining notes are on the crystal's structure and ground state.", "Learned potentials relaxed some other structures of this formula and put them higher, and DFT didn't calculate them, so one may still be lower."]}, "run_times": {"this_property": ["Our DFT code, r²SCAN single point with Bader charges (9 atoms, 588 k-points): 39 s on 4 vCPUs (AMD EPYC)."]}}